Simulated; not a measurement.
{"formula": "YInV2O8", "space_group": "I-4m2", "property": "electric field gradients and quadrupole couplings", "method": {"name": "r²SCAN", "program": "dft", "known_error": "In our tests on 74 crystals, 83 quadrupole couplings of various elements lay typically 10% from the measured ones, and within 25% four times in five, though small ones can be far off."}, "notes": ["The gradients are for atoms at rest. Vzz is the tensor's principal value of largest size. A coupling is the size of eQVzz/h, for the isotope's tabulated quadrupole moment Q (Stone, IAEA, INDC(NDS)-0833, 2021). A site's number counts its element's sites in the structure's order.", "Spin–orbit coupling is left out, which can move the gradients at and beside In. In our tests it moved some heavy elements' by next to nothing, and Bi's in Bi₂Se₃ by over half.", "The remaining notes are on the crystal's structure and ground state.", "In our tests on thirteen oxides of pentavalent V, the gap in r²SCAN was from 13% narrower than the measured one to 30% wider, and more often wider."], "structure": {"cell": {"a": 6.983, "c": 6.282}, "sites": [["Y", "2a", 0, 0, 0], ["In", "2c", 0, 0.5, 0.25], ["V", "2b", 0, 0, 0.5], ["V", "2d", 0, 0.5, 0.75], ["O", "8i", 0.1905, 0, 0.6718], ["O", "8i", 0.3134, 0, 0.0758]], "relaxed_in": "r²SCAN", "starting_structure": "a calculated one from the Alexandria database"}, "values": {"sites": {"Y": {"Vzz_1e21_V_per_m2": 8.71, "asymmetry": 0.0}, "In": {"Vzz_1e21_V_per_m2": 6.56, "asymmetry": 0.0, "Vzz_axis": "along c", "isotope": "115In", "quadrupole_coupling_size_MHz": 122, "highest_NQR_line_MHz": 20.4}, "V1": {"Vzz_1e21_V_per_m2": -1.88, "asymmetry": 0.0, "isotope": "51V", "quadrupole_coupling_size_MHz": 2.36, "highest_NQR_line_MHz": 0.506}, "V2": {"Vzz_1e21_V_per_m2": -3.44, "asymmetry": 0.0, "isotope": "51V", "quadrupole_coupling_size_MHz": 4.32, "highest_NQR_line_MHz": 0.926}, "O1": {"Vzz_1e21_V_per_m2": 4.39, "asymmetry": 0.58, "isotope": "17O", "quadrupole_coupling_size_MHz": 2.72, "highest_NQR_line_MHz": 0.772}, "O2": {"Vzz_1e21_V_per_m2": -2.01, "asymmetry": 0.7, "isotope": "17O", "quadrupole_coupling_size_MHz": 1.24, "highest_NQR_line_MHz": 0.345}}}, "ground_state": {"method": "r²SCAN", "program": "dft", "energy_above_hull_meV_per_atom": 46, "magnetic_order": "none"}, "notes_on_the_results": {"notes": ["By Löwdin's projections, In's p orbital along the axis of Vzz holds 0.37 electrons, and the two across it 0.39 each on average. These counts move charge from anions to cations, so they compare only between sites with like neighbours, and to about 0.03 electron. In our tests an imbalance of under 0.2 electron followed the gradient poorly."]}, "run_times": {"this_property": ["r²SCAN single point with electric field gradients (12 atoms, 256 k-points): 14 s on 4 vCPUs (AMD EPYC).", "r²SCAN single point (12 atoms, 256 k-points): 18 s on 4 vCPUs (AMD EPYC).", "Together these used 2.1 vCPU-minutes."]}}